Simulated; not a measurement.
{"what": "Modifying a surface, as before an etch: added HCl, on β-Si₃N₄(10-10) with 4.5 NH₂ and 4.5 NH per nm²", "coverage": "1 HCl molecule in the cell, which is 0.8 per nm², or 1/6 for each (1×1) cell of the unreconstructed face", "series": "The coverage changes, through 1, 2, 4, 6 and 8 in the cell.", "method": "Plane-wave PAW DFT in our DFT code, with a smooth cutoff centred on 570 eV, a Γ-centred 2×2 mesh, a dipole correction, and Gaussian smearing of 0.02 eV, extrapolated to zero. Slabs and gases were relaxed in r²SCAN+rVV10. RPBE, rev-vdW-DF2 and HSE06 are single points on the r²SCAN+rVV10 structures and lattice, and of those only rev-vdW-DF2 has dispersion. The cell keeps the untreated lattice, so a modified layer can be strained. Energies have no zero-point, thermal or spin–orbit terms, and none is a barrier. Each slab's energy had a search for lower electronic states, spin-polarised ones included (a lighter one in HSE06). Each gas is the lowest of a few shapes, in each functional's own lowest spin, which needn't be the measured ground state.", "starting_surface": "H₃₀N₅₄Si₃₆, over 132.4 Å². The slab was cut from the bulk crystal, with six planes of Si. Its lowest layers are held at the bulk's places, and their cut bonds are capped with H. Its top was annealed with the learned potential PET-MAD-S 1.6, and r²SCAN+rVV10 then chose among several forms.", "search": "Basin hopping with short anneals, on the learned potentials PET-MAD-XS and PET-MAD-S (1.6), which have no spin, tried 3,854 structures, with the added atoms on the surface, in its bonds and beneath it. The lowest structures at a neighbouring coverage (after a further search) and with other added elements were also tried here, first on a learned potential. The surface's own atoms could move, but none was added or lost. A structure didn't count if a molecule had come off (but for a hydride that hydrogen bonds hold), if two like added atoms had bonded, if one lay among the held atoms, or if it stood over 6 Å above the starting top. DFT calculated 11 of them and relaxed 8, with PET-MAD-S choosing the optimiser's steps. The lowest in this cell needn't be the real surface's form, nor one that it can reach.", "known_errors": "This surface's values haven't been checked against measurements. On elemental metals, r²SCAN+rVV10 overbound 14 measured adatoms by a mean 12% of their bonds (0.41 eV), and RPBE erred by 5%. Against nine measured enthalpies of reactions among main-group gases, the bare electronic energies were off by a mean 2% (0.16 eV) in r²SCAN+rVV10, 8% in RPBE, 5% in rev-vdW-DF2 and 2% in HSE06. Against four of tungsten's fluorides, which also lack spin–orbit coupling, r²SCAN+rVV10 overbound by a mean 7% (0.9 eV). Removal energies haven't been checked against measurements, and aren't etch rates. They can jump by several eV between coverages, with how well the hole heals. Of about 1,600 whose remaining atoms another calculation also reached, a fifth were over 10% lower with the rest in its lowest known form. RPBE's removal energies can be far below the others'. In one test each on Si, TiN and HfO₂, relaxing the slabs in RPBE at its own volume raised them by 1, 5 and 19% (up to 0.65 eV), which closed under a fifth of that difference. A second search, twice as hard and from another seed, ended over 0.05 eV a cell above or below the first in 3 of 78 plain overlayers, and in 33 of 76 rebuilt layers. Those 33 differed by a median 3% of the mean reaction energy (0.04 eV), and four by over 10%. On the same structures and one k-point, VASP differed from our DFT code by a mean 0.7% in both 173 reaction energies (0.01 eV) and 100 removal energies (0.03 eV).", "lowest_structure_in_r²SCAN+rVV10": "The added atoms lie on the surface, and break none of its back bonds. Still whole: 0 of the 1 HCl. Formed, and still on the surface: 1 NH₃ (1 bonded to an atom of the surface).", "reaction_energies_eV (negative is downhill)": [{"reaction": "HCl(g) → HCl(surface, split or whole)", "mean_from_the_starting_surface": {"r²SCAN+rVV10": -1.52, "RPBE": -1.0, "rev-vdW-DF2": -1.47, "HSE06": -1.28}, "methods_on_its_sign": "they agree"}], "taking_off_an_atom": {"about": "The energy to take one atom of the surface into the gas, alone or with ligands from within 5 Å. PET-MAD-S ranked up to 12 unlike atoms that have enough within that reach, mostly with only their own and the nearest others, and DFT relaxed what the easiest of those left behind. That had no further search, so each value is an upper bound on its reaction's energy in this cell. A lone atom was taken from a modified site. Bonds and moves are net changes, since a like atom can drop into the hole. Only these products were tried.", "from_this_surface": [{"leaves_as": "NH₃(g)", "its_unpaired_electrons_in_r²SCAN+rVV10": 0, "energy_eV": {"r²SCAN+rVV10": 1.42, "RPBE": 0.93, "rev-vdW-DF2": 1.39, "HSE06": 1.17}, "methods_on_the_sign": "they agree", "bonds_cut": {"Si–N": 1}, "net_bonds_gained_by_the_rest": {"Si–Cl": 1}, "its_ligands": "It had 3 of its 3 ligands already.", "atoms_tried": 12, "largest_move_of_the_rest_Å": 3.38, "with_the_rest_in_its_lowest_known_form": {"about": "Another calculation reached a lower structure of the remaining atoms, as the surface with NH₂ replaced by Cl (1 in the cell). Getting there from this one may take several hops, which weren't calculated.", "energy_eV": {"r²SCAN+rVV10": 1.15, "RPBE": 0.64, "rev-vdW-DF2": 1.12, "HSE06": 0.92}}}]}, "the_modified_layer": {"about": "All in r²SCAN+rVV10, as means over each group. For the surface's own atoms, two numbers are the values before and after the modification. Bonds are judged by distance. A back bond joins two of the starting surface's atoms, other than H and terminal groups, and counts as broken once it's 25% longer or another atom has gone into it. ICOHP (more negative for a stronger covalent bond, and not a bond energy) and the bond order ICOBI come from our DFT code's own, still provisional projection, and compare only between bonds of the same elements. Bader's charges are left out where their basins are in doubt. Löwdin's depend on the projection, and show only trends.", "added_atoms": [{"atoms": "1 Cl, held by hydrogen bonds alone", "Bader_charge_e": -0.81, "Löwdin_charge_e": -0.69}, {"atoms": "1 H, bonded to 1 N", "height_over_those_Å": 0.33, "Bader_charge_e": 0.48, "Löwdin_charge_e": 0.34, "H–N": {"length_Å": 1.033, "ICOHP_eV": -8.52, "ICOBI": 0.77}}], "lowest_and_highest_added_atom_over_the_starting_top_Å": [-0.19, 0.13], "mean_distance_to_the_nearest_like_added_atom_Å": {"H": 11.56, "Cl": 11.56}, "the_surface's_atoms": [{"atoms": "1 N, bonded to 1 H of the added atoms", "rise_Å": 0.0, "Bader_charge_e": [-1.57, -1.5], "change_of_Löwdin_charge_e": 0.19}], "broken_back_bonds_in_the_cell": 0, "held_by_hydrogen_bonds_alone": {"Cl⁻": 1}}, "levels_eV": {"about": "The edges are the highest filled and lowest empty levels on the mesh, from the vacuum over the top face. The whole slab's are often states of its untreated back, so the upper half's take only levels with a third or more of their weight above about the starting slab's middle, and can jump by 1 eV or more as a level crosses that share. They are a thin slab's, which may be surface states, and aren't the bulk's ionisation energy or electron affinity.", "edges": {"r²SCAN+rVV10": {"before": {"whole_slab": [-4.79, -0.71], "upper_half": [-4.79, -0.71]}, "after": {"whole_slab": [-5.02, -1.0], "upper_half": [-5.02, -1.0]}}, "HSE06": {"before": {"whole_slab": [-5.43, -0.76], "upper_half": [-5.43, -0.76]}, "after": {"whole_slab": [-5.68, -1.02], "upper_half": [-5.68, -1.02]}}}, "rise_of_the_vacuum_level_over_the_held_atoms'_potential": {"r²SCAN+rVV10": 0.41, "RPBE": 0.42, "rev-vdW-DF2": 0.4, "HSE06": 0.42}}, "other_structures": {"others_that_r²SCAN+rVV10_relaxed_to_within_0.01_to_0.2_eV_a_cell": 1, "some_with_other_sites_or_bonds (which needn't be the next lowest)": [{"r²SCAN+rVV10_energy_above_this_one_eV_a_cell": 1.4, "added_atoms": "1 Cl bonded to 1 Si; 1 H bonded to 1 N. Broken bonds of the surface's own: 1."}]}, "structure": {"about": "Relaxed in r²SCAN+rVV10, in Cartesian Å, and without its 60 deepest atoms.", "cell": [[11.558, 0.0, 0.0], [-1.572, 11.451, 0.0], [0.0, 0.0, 29.0]], "added": ["Cl 0.53 3.86 11.20", "H 10.45 0.67 10.88"], "others": ["H 3.70 7.42 11.28", "H 6.23 5.67 11.13", "H 1.51 9.86 11.10", "H 1.00 0.39 11.03", "H 8.57 3.88 11.03", "H 1.31 8.24 10.96", "H 6.99 3.44 10.96", "H -0.80 10.23 10.95", "H 4.70 5.10 10.94", "H 9.12 1.82 10.89", "H 10.73 2.32 10.89", "H 2.61 6.22 10.81", "N 1.04 9.14 10.57", "N 7.91 3.26 10.56", "N -1.10 11.11 10.56", "N 5.64 5.08 10.56", "N 10.07 1.57 10.55", "N 3.20 6.99 10.52", "H 4.81 10.76 9.27", "H 1.67 3.42 9.26", "H 3.91 1.48 9.26", "H -0.07 4.93 9.25", "H 7.24 8.67 9.19", "H 9.46 6.74 9.17", "Si 1.31 9.23 8.86", "Si 5.70 5.39 8.86", "Si 3.48 7.28 8.86", "Si 7.90 3.50 8.84", "Si -0.87 11.14 8.84", "Si 10.09 1.61 8.73", "N 5.14 6.98 8.42", "N 2.96 8.88 8.41", "N 7.34 5.07 8.39", "N 0.77 10.80 8.39", "N 9.52 3.16 8.34", "N 0.15 1.25 8.34", "N 9.14 7.16 8.30", "N 6.96 9.06 8.30", "N -0.23 5.26 8.30", "N 1.97 3.34 8.29", "N 4.16 1.44 8.28", "N 4.78 10.97 8.28", "N 9.02 0.40 8.18", "N 9.64 9.94 8.16", "N 6.83 2.32 8.16", "N 0.28 8.04 8.14", "N 4.64 4.23 8.13", "N 2.45 6.12 8.11", "Si 7.37 0.74 7.68", "Si 8.00 10.26 7.68", "Si 10.20 8.36 7.68", "Si 5.19 2.65 7.67", "Si 0.81 6.45 7.67", "Si 3.00 4.54 7.67", "Si 6.03 8.00 7.32", "Si 3.85 9.90 7.32", "Si 8.23 6.10 7.31", "Si 3.24 0.37 7.31", "Si 10.44 4.21 7.29", "Si 1.07 2.30 7.29"]}, "run_times": ["r²SCAN+rVV10 relaxation of the starting surface in our DFT code, with other functionals' single points (120 atoms): 302 s on 16 vCPUs (AMD EPYC).", "r²SCAN+rVV10 relaxations of a gas in our DFT code, with other functionals' single points, 2 runs (2 to 4 atoms): 56 to 291 s each on 8 vCPUs (AMD EPYC).", "relaxations with the treatment undone, on the learned potential PET-MAD-S (1.6): 79 s on 16 vCPUs (AMD EPYC 9755).", "HSE06 single points in our DFT code, from r²SCAN+rVV10's states, 2 runs (120 to 122 atoms): 30 to 47 s each on one H100.", "basin hopping on the learned potentials PET-MAD-XS and PET-MAD-S (1.6), 3 runs (122 atoms): 1,372 to 1,863 s each on 16 vCPUs (AMD EPYC, Intel Xeon).", "r²SCAN+rVV10 relaxations of a coverage's candidates in our DFT code, with other functionals' single points (122 atoms): 1,603 s on 16 vCPUs (AMD EPYC).", "relaxations with a learned potential, and not DFT, 2 runs (122 atoms): 2 to 3 s each on one shared H100.", "r²SCAN+rVV10 relaxations of the surfaces that products leave behind, in our DFT code, with other functionals' single points, 2 runs (118 atoms): 526 to 1,158 s each on 16 vCPUs (AMD EPYC, Intel Xeon 6975P-C)."]}